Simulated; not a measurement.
{"formula": "YNi3CuAl", "space_group": "P2/m", "property": "plasma frequency and Fermi velocity", "method": {"name": "r²SCAN", "program": "The DFT code and BoltzTraP2 26.3.1", "known_error": "In our tests on 28 metals, its plasma frequencies missed the measured ones by 13% in the median and were mostly too high, most of all in the magnets Fe and FeSn, at 1.7 and 2.6 times the measured."}, "notes": ["BoltzTraP2 interpolated the bands from 1773 irreducible k-points. The sums over the Fermi surface are at 300 K, without spin–orbit coupling. The plasma frequency is Drude's, unscreened. All electrons are taken to have one mean free path λ, which isn't calculated. Correlations that make electrons heavier are left out."], "structure": {"cell": {"a": 4.874, "b": 4.002, "c": 4.969, "beta": 118.98}, "sites": [["Y", "1a", 0, 0, 0], ["Ni", "1f", 0, 0.5, 0.5], ["Ni", "2m", 0.3284, 0, 0.6577], ["Cu", "1e", 0.5, 0.5, 0], ["Al", "1h", 0.5, 0.5, 0.5]], "relaxed_in": "r²SCAN", "starting_structure": "a calculated one, made by putting other elements into a structure from the Materials Project or the Crystallography Open Database and relaxing it with the learned potential PET-OMat"}, "values": {"plasma_frequency_eV": 4.65, "rms_fermi_velocity_1e5_m_per_s": 4.46, "resistivity_times_mean_free_path_1e-16_ohm_m2": 11.0, "lowest_plasma_frequency_eV": 4.19, "highest_plasma_frequency_eV": 5.25, "resistivity_times_mean_free_path_along_best_axis_1e-16_ohm_m2": 8.31, "resistivity_times_mean_free_path_along_worst_axis_1e-16_ohm_m2": 13.5}, "ground_state": {"method": "r²SCAN", "program": "dft", "energy_above_hull_meV_per_atom": 8, "magnetic_order": "none"}, "notes_on_the_results": {"notes": ["The plasma frequency is 5.25 eV along b, 4.45 along a and 4.19 normal to the ab plane, with a root mean square of 4.65. On their own k-mesh, these sums have 0.59 states per eV and atom at the Fermi level.", "The resistivity times λ is 8.31 × 10⁻¹⁶ Ω m² along b, 12.7 at 2° from a and 13.5 at 2° from the normal to the ab plane, with a harmonic mean of 11.0."]}, "run_times": {"this_property": ["r²SCAN single point with band energies (6 atoms, 560 k-points, bands at 248 k-points): 31 s on 4 vCPUs (AMD EPYC).", "r²SCAN single point with band energies, 5 runs (6 atoms, 560 k-points): from 11 s (bands at 657 k-points) to 16 s (bands at 886 k-points) on 16 vCPUs (AMD EPYC), summing to 62 s.", "BoltzTraP2, band interpolation and Boltzmann transport, 3 runs (6 atoms, 6 bands): from 7 s (248 irreducible k-points) to 16 s (1,773 irreducible k-points) on 4 vCPUs (AMD EPYC), summing to 33 s.", "Together these used 21 vCPU-minutes."]}}